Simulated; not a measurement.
{"material": "amorphous Si₉₅Ge₅ oxide", "nominal_atomic_percent": {"Ge": 1.67, "O": 66.67, "Si": 31.67}, "how_its_cells_were_made": "The learned potential PET-MAD-S 1.6 cooled 6 melts of about 99 atoms (starting temperature 3800 to 4500 K) at 83 to 99 K/ps, with its pressure corrected to DFT's, to 45% of their starting temperature, and then to 300 K in a few ps. VASP, in r²SCAN+rVV10 without spin, then relaxed each glass's atoms and volume at 0 K. Springs kept the hot anions from pairing. So fast a quench leaves more disorder than a real glass has, and the composition may really crystallise or unmix.", "cell": "Number 5 of 6. One cell's values scatter about the glass's.", "atoms_in_the_cell": {"Ge": 1, "O": 66, "Si": 32}, "structure": {"method": "A learned potential's quench, last relaxed in r²SCAN+rVV10 by our DFT code.", "cubic_cell_side_angstrom": 11.449, "positions_angstrom": {"Ge": [[4.44, 3.75, 0.79]], "O": [[5.36, 3.18, 4.29], [4.95, 10.72, 9.73], [7.82, 0.3, 5.06], [9.39, 4.64, 3.35], [8.42, 7.04, 2.5], [7.47, 10.48, 10.42], [3.72, 3.43, 6.24], [10.76, 3.44, 8.73], [9.77, 2.54, 1.94], [1.98, 5.68, 0.08], [5.81, 0.19, 3.38], [9.46, 2.33, 10.82], [6.29, 7.43, 0.94], [6.9, 7.02, 7.17], [3.73, 8.15, 5.18], [9.92, 0.29, 6.47], [5.12, 5.19, 0.09], [7.99, 0.7, 0.91], [8.11, 6.06, 5.02], [0.0, 3.89, 11.25], [3.89, 7.49, 0.12], [9.38, 5.08, 10.14], [1.67, 10.57, 0.64], [3.93, 2.8, 10.88], [10.97, 9.31, 11.2], [2.08, 4.44, 4.39], [6.78, 0.4, 8.19], [0.37, 1.22, 7.98], [4.3, 1.25, 8.15], [10.48, 0.31, 1.09], [6.15, 2.77, 6.93], [1.86, 1.75, 0.59], [11.31, 9.63, 2.3], [10.29, 7.62, 9.41], [3.56, 0.2, 2.06], [6.0, 7.3, 4.5], [9.75, 2.25, 4.68], [0.76, 4.83, 2.18], [4.66, 9.3, 2.99], [5.36, 0.58, 5.93], [5.72, 5.15, 5.93], [2.68, 0.54, 9.99], [6.8, 5.0, 2.95], [6.49, 9.19, 8.35], [8.55, 7.33, 11.29], [10.05, 11.31, 3.79], [2.8, 5.83, 6.41], [1.51, 8.04, 1.08], [1.93, 8.12, 6.96], [5.85, 7.04, 9.76], [8.01, 9.43, 1.36], [10.36, 10.4, 8.78], [0.67, 10.36, 6.87], [1.01, 0.53, 2.77], [4.41, 7.55, 7.66], [2.92, 6.31, 2.45], [1.24, 3.62, 6.89], [6.04, 9.71, 5.15], [1.09, 9.08, 9.17], [10.9, 6.37, 0.33], [5.74, 2.96, 1.62], [5.76, 10.7, 0.97], [1.77, 2.89, 9.43], [3.08, 10.33, 7.95], [3.24, 3.79, 2.06], [7.66, 2.58, 3.35]], "Si": [[0.71, 2.79, 8.2], [3.73, 11.41, 8.95], [0.52, 5.17, 0.61], [2.4, 4.33, 5.99], [5.7, 1.27, 7.34], [5.26, 3.62, 5.84], [9.38, 0.69, 5.01], [2.26, 4.84, 2.83], [10.97, 9.11, 9.6], [6.3, 11.28, 4.87], [11.03, 11.21, 2.54], [4.9, 10.8, 2.33], [11.01, 11.32, 7.56], [6.69, 6.42, 5.69], [0.64, 9.35, 0.91], [5.08, 8.63, 4.42], [9.41, 1.48, 0.77], [8.19, 5.73, 3.43], [10.21, 3.67, 10.23], [1.72, 9.49, 7.73], [5.9, 7.69, 8.27], [2.53, 2.04, 10.58], [7.33, 10.7, 0.58], [2.63, 6.92, 0.95], [6.34, 3.43, 3.04], [9.2, 3.03, 3.36], [7.84, 7.82, 1.19], [3.27, 7.37, 6.52], [5.32, 6.77, 11.28], [9.79, 6.6, 10.61], [6.46, 10.57, 9.17], [2.05, 0.43, 1.52]]}}, "density": {"method": "The volume that VASP's r²SCAN+rVV10 gave after the learned potential's quench.", "known_error": "It was 4% from the measured density (root mean square) in 45 oxide glasses and dense films.", "g_per_cm3": 2.24}, "thermal_conductivity": {"method": "Calculated by the harmonic theory of Allen and Feldman, in r²SCAN+rVV10 without spin, by our plane-wave PAW DFT code. That relaxed the cell's atoms again at its volume, to 0.003 eV/Å, and found its force constants by perturbation theory, at 500 eV and Γ. They were interpolated to 4×4×4 wavevectors, with the long-ranged forces of the Born charges. A mode's diffusivity sums its couplings to the others by the heat flux, and we gave that sum's delta function a Gaussian's standard deviation of 1.5 meV, which is four spacings of the lower half of the modes. The modes have Bose–Einstein statistics, and the structure is frozen at every temperature. Anharmonicity, the long free paths of sound waves, any electrons' heat and a film's interfaces are left out.", "known_error": "It usually reads low, and it failed its check on films. For about 55 bulk oxide glasses at room temperature, it gave a median 0.8 of the measured value, and 0.65 to 1.1 for eight in ten. About a quarter of those were measured as diffusivities, which we multiplied by our own heat capacities. For 19 oxide and nitride films the median was 0.8 too, but that range was 0.5 to 1.6, and it predicted the changes between one laboratory's films no better than assuming none. In–Zn and In–Ga–Zn oxides read 0.45 to 0.75, and no oxide of Hf or Zr could be checked. Other temperatures are nearly unchecked, and the cold values can be much lower still, as Si₃N₄'s was at 100 K.", "at_300_k_w_per_m_k": 0.914, "along_x_y_and_z_at_300_k_w_per_m_k": [0.763, 1.06, 0.922], "by_temperature_w_per_m_k": {"100 K": 0.464, "150 K": 0.64, "200 K": 0.76, "250 K": 0.847, "300 K": 0.914, "400 K": 1.01, "500 K": 1.06, "600 K": 1.1}}, "dielectric_response": {"method": "Perturbation theory in r²SCAN+rVV10 by our DFT code, on a shifted 2×2×2 mesh, with the ions' part from the harmonic modes at Γ. One soft mode can dominate that part in a cell.", "known_error": "These weren't themselves checked against measurements. In 356 oxide cells both constants were a median 2% above those of a method in VASP, whose static constant erred by about 25% against measured oxides. That one was 1.6 to 1.8 times too high for five of nine films with much La or Zr, and only 0.4 to 0.6 of the four highest measured constants, those of Nb₂O₅, SrTa₂O₆, LaLuO₃ and a bismuth borate.", "electronic_dielectric_constant": 2.13, "static_dielectric_constant": 3.72, "mean_born_charges_e": {"Ge": 3.2, "O": -1.59, "Si": 3.18}}, "run_times": ["r²SCAN+rVV10 relaxation, perturbation theory with a field and Allen–Feldman sums in our DFT code (99 atoms): 495 s on 16 vCPUs (AMD EPYC)."]}